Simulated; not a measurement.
{"fragment": "I", "formula": "I", "covered_by": "I*, 8 in the cell, or 6.5 a nm²", "face": "tetragonal MoSi₂(112)", "about": "Part of a network of reactions for the thermal atomic layer deposition of MoSi2 on itself. The slab was cut from the crystal at rev-vdW-DF2's lattice (a = 3.215, c = 7.867 Å), and is 8.3 Å thick, with its lowest 57% of atoms held and Si outermost. In rev-vdW-DF2 it had the lowest surface energy of 19 endings of 9 low-index faces that aren't polar, each in its smallest cell, at chemical potentials midway between those of the film's equilibria with its two neighbouring solids. In rev-vdW-DF2's tests of this slab with Cl, CO and an adatom, a finer k-mesh than the energies' moved an energy of adsorption by up to 0.02 eV (1.8%), a wider cell (where the site was the same) by 0.03 eV (2.3%), and more held layers by 0.09 eV (7.4%), where the percentages are of those energies' mean size. Its outer atoms shift off their symmetric places, in patterns that lie within 0.02 eV a cell of one another. The film is taken to be this form of the crystal, though it may grow in another, or be amorphous.", "method": "Plane-wave PAW DFT in our DFT code. rev-vdW-DF2 made the structures and vibrations, from starts that learned potentials proposed, and r²SCAN+rVV10, optB88-vdW and RPBE are single points on those structures. optB88-vdW is close kin to rev-vdW-DF2, so their agreement shows little. RPBE has no dispersion, so it binds large fragments too weakly, to the slab and to each other. A star marks what is adsorbed. Energies are electronic, with no zero-point energy unless they say so. PET-MAD ran with D3 dispersion. The slab is Mo24Si60, with its lowest 48 atoms held, in a cell of 1.24 nm² by 25 Å, with a dipole correction. Its k-mesh is 2×2 shifted for structures and 3×3 for energies, which are extrapolated from a Gaussian smearing of 0.2 eV. Each energy had a search for lower electronic states. rev-vdW-DF2's also tested for a magnet, and the other methods have spin only where it found one. In a bond or a structure the slab's atoms are marked (s) and the layer's (l), and z is from the slab's highest atom under the layer alone. Atoms count as bonded within 1.22 times the sum of their covalent radii plus 0.1 Å, and hollows of different stacking aren't told apart. Wavenumbers are with the slab held still, so by the reduced mass the stretch of a bond to one of its atoms is too low, by up to about half where that atom is much the lighter. The layer is held still too, so the stretch of a heavy atom's bond to one of its light atoms can be several times too low. The layer's copies are spectators, and whatever the equation names is added to them. Every structure has that same count, which stay whole on the slab but are arranged anew, and its energy is taken against the layer alone, as its own search arranged it, which needn't be the lowest way. What is added can squeeze the spectators into the rest of a small cell, which can cost more than on a wide face at this coverage. Only a metal atom that is added, bare or in a complex, may bond to spectators, and not if one of its ligands is their like. Any other bond to one counts as another species, and so as another step. Whether such a layer would form, or last at a process's temperature, isn't tested here.", "the_layer_alone_in_rev-vdW-DF2": {"copies_by_their_bonds": {"I to 1 Si": 6, "I to 1 Mo and 1 Si": 2}, "it_rebuilds_the_face": "It moves atoms of the slab by up to about 0.9 Å."}, "known_errors": ["Against 9 binding energies of H, O and small molecules on Ru, Rh and Ir, derived from measurements, the mean absolute error was 0.33 eV (29% of the mean size) in rev-vdW-DF2, 0.49 (43%) in r²SCAN+rVV10, 0.33 (29%) in optB88-vdW and 0.29 (25%) in RPBE. In rev-vdW-DF2, all of them were too strong. RPBE's error is mostly that of NH₃ and two alkanes, which it binds too weakly or not at all. In rev-vdW-DF2, 7 differences between them of over 0.2 eV (0.61 on average) were 25% off, and 100% had the right sign. So rev-vdW-DF2 missed our pass mark (0.2 eV and 25%, with differences under 50% off and 85% right in sign). Trends between faces are barely tested. No measured case had a halogen, a precursor or a large ligand, or was on Mo or a compound.", "That check is of clean faces. Among spectators only two values were checked, water's binding among O on Ru and CO's barrier to burning among O on Rh (with 0.44 of a layer, against the measured 0.5), and the mean absolute error was 0.18 eV (20% of the mean size) in rev-vdW-DF2, 0.33 (37%) in r²SCAN+rVV10, 0.18 (21%) in optB88-vdW and 0.27 (30%) in RPBE. These are too few for a pass.", "A lower arrangement may exist. A fragment that is no step's reactant has seldom had such a start.", "Of 161 random states and tops on covered faces, a search twice as long from another seed found one lower by over 0.1 eV for 29 (18%), by 1.12 eV at most, and only a higher one for 25. It found one for 1 of the 2 that had none.", "In 14 random cases with no spin in the narrower cells, VASP's r²SCAN+rVV10 gave the saddles' heights over their two ends within 0.008 eV of this program's on average (1.0% of their mean size), and 0.04 eV at worst."], "search": "The learned potential PET-MAD relaxed 118 starts, and then 64 changes to the lowest. Some were set aside, as it bonded to a spectator (6 starts); one of the slab's atoms left its site (2 starts). Another learned potential relaxed the lowest again. DFT relaxed 5 of the proposed structures.", "reaction": "I(g) → I*", "its_energy_eV": {"covered": {"rev-vdW-DF2": -1.85, "r²SCAN+rVV10": -1.91, "optB88-vdW": -1.83, "RPBE": -0.84, "range": "1.07 eV, 67% of their mean size (0.08 eV without RPBE)", "signs": "agree"}, "clean": {"rev-vdW-DF2": -2.72, "r²SCAN+rVV10": -2.79, "optB88-vdW": -2.73, "RPBE": -2.32}}, "rise_from_the_clean_face_eV": {"rev-vdW-DF2": 0.86, "r²SCAN+rVV10": 0.88, "optB88-vdW": 0.9, "RPBE": 1.49, "range": "0.63 eV, 61% of their mean size (0.04 eV without RPBE)", "signs": "agree"}, "in_rev-vdW-DF2": {"bonded": "I to 1 Mo and 1 Si", "bonded_on_the_clean_face": "I to 1 Si", "bonds_to_the_slab_Å": {"I1–Si(s)": [2.56], "I1–Mo(s)": [2.93]}, "bader_charge_e": -0.3, "work_function_eV": {"the_layer_alone": 5.12, "with_it": 4.92}, "wavenumbers_cm-1": "62 95 136", "to_the_nearest_spectators_Å": ["I1–I(l) 3.49", "I1–I(l) 3.76", "I1–I(l) 3.77"], "structure_Å": "I1 0.00 0.00 1.43; Mo(s) 0.20 1.06 -1.30; Si(s) -0.74 -1.41 -0.58; I(l) 2.16 2.54 2.45; I(l) -3.61 -1.05 1.34; I(l) -2.66 2.38 2.65"}, "notes_on_the_results": {"doubts": ["I*, with the layer, moves an atom of the slab by about 1.13 Å, so it doesn't simply lie on the face as that was cut."]}, "run_times": ["a search for a fragment's layers with the learned potential PET-MAD (102 atoms): 2,400 s on 16 vCPUs (AMD EPYC).", "anneals by molecular dynamics, and relaxations with a learned potential, and not DFT, 2 runs (92 to 93 atoms): 99 to 107 s each on one shared H100.", "relaxations with a learned potential, and not DFT, 3 runs (92 to 93 atoms): 1 s each on one shared H100.", "rev-vdW-DF2 relaxation of a slab in our DFT code, 14 runs (92 to 93 atoms): 51 to 224 s each on 16 vCPUs (AMD EPYC, Intel Xeon).", "rev-vdW-DF2 single point on a slab in our DFT code, with a search for lower electronic states, 5 runs (92 to 93 atoms): 28 to 755 s each on 16 vCPUs (AMD EPYC, Intel Xeon).", "a search for a fragment's poses with the learned potential PET-MAD (85 atoms): 69 s on 16 vCPUs (AMD EPYC).", "a search for a fragment's poses among spectators with the learned potential PET-MAD (93 atoms): 559 s on 16 vCPUs (Intel Xeon).", "r²SCAN+rVV10 single point on a slab in our DFT code, with a search for lower electronic states, 2 runs (92 to 93 atoms): 125 to 198 s each on 16 vCPUs (AMD EPYC).", "optB88-vdW single point on a slab in our DFT code, with a search for lower electronic states, 2 runs (92 to 93 atoms): 41 to 59 s each on 16 vCPUs (AMD EPYC).", "RPBE single point on a slab in our DFT code, with a search for lower electronic states, 2 runs (92 to 93 atoms): 44 to 53 s each on 16 vCPUs (AMD EPYC).", "rev-vdW-DF2 force constants of an adsorbate by finite differences in our DFT code (93 atoms): 153 s on 16 vCPUs (Intel Xeon)."]}